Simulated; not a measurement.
{"formula": "La2Ir2Sn", "space_group": "Immm", "property": "Bader charges", "method": {"name": "r²SCAN, with Bader's analysis of the density", "program": "our DFT code", "known_error": "In our tests on over 100 crystals, our DFT code's and VASP's mean charges of an element differed by 0.01 e in the median, and by about 0.3 e at most, in perchlorates, where our DFT code's match a calculation with all the electrons."}, "notes": ["A Bader charge is not an oxidation state: in a salt it's usually smaller, and in an alloy it also counts how the atoms share the space.", "Our own script averages the atoms' charges, and gives any maximum of the density on a bond between two like atoms of a non-metal or metalloid to those atoms.", "Electrons between the atoms, as in an electride, count as an atom's unless the density has a maximum there.", "The values leave out spin–orbit coupling."], "structure": {"cell": {"a": 4.47, "b": 5.961, "c": 8.933}, "sites": [["La", "4i", 0, 0, 0.2925], ["Ir", "4g", 0, 0.2835, 0], ["Sn", "2b", 0, 0.5, 0.5]], "relaxed_in": "r²SCAN", "starting_structure": "a guess, made by putting other elements into a known structure and scaling its cell"}, "values": {"mean_charges_e": {"La": 1.46, "Ir": -1.33, "Sn": -0.26}, "mean_basin_volumes_Å3": {"La": 21.6, "Ir": 25.3, "Sn": 25.0}}, "ground_state": {"method": "r²SCAN", "program": "our DFT code", "energy_above_hull_meV_per_atom": 58, "magnetic_order": "none"}, "notes_on_the_results": {"notes": ["The remaining notes are on the crystal's structure and ground state.", "The crystal lies 58 meV per atom above another structure of this formula, one from OQMD in space group C2/c."]}, "run_times": {"this_property": ["Our DFT code, r²SCAN single point with Bader charges (5 atoms, 756 k-points): 43 s on 4 vCPUs (Intel Xeon)."]}}